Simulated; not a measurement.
{"material": "amorphous SiO₂/largely crystalline HfO₂ with an oxide layer of 50% Ag and 50% Y, at 10.9×10¹⁴ cations/cm²", "family": "thinner and thicker dipole layers between amorphous silica and largely crystalline hafnia", "design": {"dopant": "Ag", "codopant": "Y", "share": 50, "cations": 12}, "added_cations_1e14_per_cm2": {"Ag": 5.44, "Y": 5.44}, "method": "Learned potentials made this structure. NEP89 quenched the two films, and PET-MAD relaxed them, and then, with every mass set to 25 u, melted the middle of the stack at 5000 K, held it at 3200 K for 4.5 ps, cooled it to 1400 K in 9 ps and then to 100 K, and relaxed it. r²SCAN at 500 eV (PAW, Γ point, dipole correction) then relaxed it for up to 12 steps, towards 0.12 eV/Å. Atoms tagged 0 stayed where the potentials put them, and those tagged 2 moved as one body. The undoped stacks' and crystalline oxides' values were calculated beforehand in the DFT code, with the same PAW files. A threshold shift is the vacuum step of a blank, which is the same stack with a layer of HfO₂, less this stack's. The blank's layer has as many cations as this one. What HSE06 adds to the blank is taken from a blank with eight. No cell was tested for whether bonds still join the silica to the hafnia.", "check_against_measurements": "At this dose the method failed its check. With La, Al and Y, mean shifts from the blank were 0.37 V off, where predicting no shift gives 0.29, though the three came out in the measured order. From the stack with no layer, which wasn't the check's zero, they were 0.20 V off. The measured values were interpolated or scaled from other doses, and the other elements and quantities are unchecked at this one. No measured shift was compared for Ag. Measured with Y alone, in other stacks: −0.14 V for 0.1 nm of its oxide, and −0.22 V for 0.7 nm (Zheng et al., IEEE Transactions on Electron Devices, 2022).", "limits": "There is no silicon channel, gate metal or fixed charge, and the layer was put at the interface by hand. The potentials have no explicit long-range electrostatics. PET-MAD's energies favour large dipoles more than r²SCAN's do, so it probably exaggerates differences between layers. The slab's free faces can set its gap. The melt's height is fixed by an assumed volume for each oxide, which the added thickness mostly repeats.", "note": "This is one small glass. Its step scatters from glass to glass by 0.6 to 1.2 V, depending on the layer, so only the mean of many is a prediction. A state's shares are as the DFT code divides it among the atoms, and another division would give other shares.", "zero_of_the_shifts": "The blank only adds HfO₂ to HfO₂, which should shift nothing, yet its vacuum step lies 0.41 ± 0.05 V from that of the stack with no layer, for an unknown cause. So the zero of these shifts is unsure by about that much, and those from the blank were mostly more negative than the measured ones.", "threshold_shift_of_all_cells_V": {"mean": -1.019, "standard_error": 0.088, "cells": 117, "mean_from_the_stack_with_no_layer": -0.579}, "r2SCAN": {"vacuum_step_hafnia_less_silica_eV": -1.647, "slab_gap_eV": 2.46, "highest_filled_state_shares": {"O": 0.41, "Si": 0.01, "Hf": 0.01, "Y": 0.0, "Ag": 0.56}, "lowest_empty_state_shares": {"O": 0.4, "Si": 0.03, "Hf": 0.01, "Y": 0.01, "Ag": 0.54}, "threshold_shift_V": -0.009, "largest_force_left_eV_per_angstrom": 0.197, "dopants": {"Ag": {"effective_coordination_number": 2.56, "oxygen_bond_angstrom": 2.246, "share_of_its_oxygens_on_Si": 0.83, "share_of_its_oxygens_on_Hf": 0.17}, "Y": {"effective_coordination_number": 5.55, "oxygen_bond_angstrom": 2.274, "share_of_its_oxygens_on_Si": 0.38, "share_of_its_oxygens_on_Hf": 0.58}}, "Si_O_Si_bridges": 42, "oxygens_on_one_Si": 12, "O_O_bonds": 0}, "structure_from_the_learned_potentials": {"cell_angstrom": [10.5, 10.5, 30.0], "elements": "O O O O O O O O Si O Si O O O Si O Si O O Si O Si O O Si Si Si O O O Si O O O Si O Si O O O Si O O O O O O O O Si Si Si Si O Si O O O O Si O O Si O Si O Si O O O Si Si Hf O O Hf Hf O O O O Hf O O O O O Hf O Hf O O O O Hf O O Hf O Hf O Hf O O O O O O Hf O O O O Hf Hf Hf O Hf O O Hf O O O Hf O Hf O O O Hf Hf O O Hf O Hf O O O Hf O Hf O O O O O Y Ag Y O Y O O O O Y Ag Y O Y Ag Ag Ag Ag O O", "tags": "001010101101101100101000000111100101010101101000101000101111001110101011212122221212212111121121211212122211222212112122112122122122112111121211111111111111111111111111", "positions_angstrom": [[5.346, 7.885, 5.527], [6.791, 5.822, 5.928], [8.327, 10.057, 10.332], [0.037, 2.566, 6.743], [7.664, 8.28, 12.023], [3.437, 4.273, 8.162], [3.805, 6.876, 14.825], [1.665, 0.792, 5.775], [4.112, 9.129, 11.469], [6.746, 1.64, 10.154], [1.586, 2.216, 6.537], [7.466, 4.788, 10.132], [1.137, 0.551, 10.524], [2.336, 8.826, 7.273], [8.046, 0.933, 9.484], [1.721, 3.2, 14.122], [7.77, 0.373, 6.376], [4.191, 5.452, 5.904], [4.155, 9.55, 15.282], [1.474, 7.513, 7.75], [5.239, 2.429, 12.148], [8.383, 5.905, 6.197], [7.542, 0.557, 7.971], [5.347, 9.317, 7.724], [9.937, 8.491, 5.987], [5.214, 8.133, 8.838], [2.143, 9.734, 5.912], [0.653, 6.372, 11.652], [4.75, 8.514, 12.844], [4.236, 8.213, 10.105], [0.429, 2.007, 10.482], [5.153, 6.782, 7.923], [8.458, 3.424, 8.062], [0.043, 2.446, 12.052], [2.932, 2.97, 8.977], [4.803, 0.052, 11.08], [5.375, 6.476, 6.326], [6.181, 7.944, 15.031], [8.534, 5.994, 7.822], [2.533, 9.166, 11.714], [9.028, 3.075, 6.564], [7.507, 1.459, 13.16], [10.031, 5.094, 9.591], [8.937, 9.77, 6.077], [9.332, 7.586, 10.084], [9.098, 7.178, 5.45], [3.725, 9.862, 5.471], [1.899, 6.135, 6.97], [9.454, 1.783, 9.763], [8.52, 4.809, 8.933], [4.695, 8.196, 14.473], [2.922, 4.879, 6.731], [5.168, 9.394, 6.095], [10.449, 7.977, 7.442], [4.656, 0.584, 15.765], [0.84, 8.941, 5.208], [6.73, 8.102, 9.507], [1.568, 3.087, 9.952], [10.481, 9.576, 12.421], [0.841, 2.014, 13.465], [6.382, 10.398, 5.662], [2.355, 1.893, 7.924], [1.34, 10.21, 11.924], [4.171, 2.334, 9.786], [6.162, 2.297, 13.5], [8.192, 1.866, 5.868], [5.231, 1.602, 10.77], [2.261, 3.598, 5.939], [1.38, 7.122, 9.31], [8.988, 4.465, 5.713], [0.09, 6.532, 10.157], [8.004, 8.432, 10.44], [3.893, 2.475, 24.367], [0.661, 0.556, 17.31], [2.604, 4.228, 24.737], [8.026, 7.797, 15.716], [1.227, 4.227, 23.267], [0.105, 9.477, 22.97], [7.885, 5.97, 22.776], [7.879, 9.472, 22.776], [10.369, 1.513, 14.669], [3.889, 9.475, 24.368], [6.324, 6.027, 19.244], [5.358, 5.976, 22.969], [5.043, 7.725, 24.788], [7.044, 4.193, 21.043], [2.631, 9.475, 22.784], [5.403, 4.095, 19.192], [4.081, 7.756, 17.765], [0.227, 4.144, 18.63], [6.817, 2.487, 18.964], [7.849, 7.724, 24.728], [6.658, 0.731, 20.997], [9.797, 2.914, 17.169], [1.226, 7.728, 23.269], [8.943, 0.019, 18.681], [2.598, 0.725, 24.738], [2.588, 9.313, 20.697], [3.948, 4.497, 20.566], [3.895, 5.975, 24.365], [9.33, 0.585, 21.057], [6.478, 4.227, 23.262], [6.575, 9.394, 19.103], [10.29, 7.728, 24.792], [5.045, 4.226, 24.789], [2.601, 7.728, 24.74], [1.859, 0.826, 13.01], [1.417, 4.235, 21.133], [9.138, 9.475, 24.36], [2.635, 5.979, 22.783], [0.107, 2.478, 22.971], [5.354, 9.477, 22.972], [3.965, 9.984, 19.348], [9.14, 2.476, 24.36], [5.632, 0.726, 19.0], [0.17, 0.848, 19.419], [5.041, 0.726, 24.791], [2.707, 2.684, 20.635], [7.848, 0.728, 24.725], [10.288, 0.726, 24.789], [2.536, 5.989, 20.701], [8.63, 6.188, 14.82], [7.851, 4.229, 24.737], [6.67, 7.781, 21.14], [6.471, 0.727, 23.259], [7.882, 2.484, 22.776], [8.078, 9.544, 20.551], [0.11, 5.978, 22.976], [10.292, 4.225, 24.791], [1.74, 0.792, 21.048], [1.224, 0.727, 23.267], [9.139, 5.974, 24.362], [4.365, 2.194, 19.637], [9.726, 2.736, 19.817], [6.474, 7.727, 23.259], [3.865, 7.602, 20.61], [5.328, 7.831, 19.268], [1.341, 4.489, 16.913], [1.41, 7.684, 21.194], [2.633, 2.473, 22.785], [7.904, 6.149, 20.582], [5.355, 2.477, 22.971], [8.008, 2.34, 20.665], [8.554, 7.642, 17.531], [1.546, 5.901, 18.992], [9.122, 7.862, 20.437], [1.587, 2.515, 18.964], [3.252, 1.087, 16.382], [1.506, 2.444, 16.281], [1.666, 4.894, 12.814], [8.54, 10.075, 12.998], [9.344, 5.465, 19.315], [2.512, 9.524, 17.315], [1.372, 7.808, 16.929], [8.658, 9.589, 15.144], [1.202, 9.448, 19.262], [6.565, 3.766, 14.011], [9.16, 0.797, 16.528], [8.254, 3.556, 11.911], [2.867, 6.105, 16.855], [4.412, 4.615, 17.665], [10.422, 7.543, 18.613], [9.738, 6.29, 13.137], [7.026, 6.057, 11.973], [5.207, 5.281, 14.361], [9.142, 4.448, 15.859], [5.724, 0.532, 16.994], [5.249, 1.431, 14.553]]}, "structure_after_r2SCAN": {"cell_angstrom": [10.5, 10.5, 30.0], "elements": "O O O O O O O O Si O Si O O O Si O Si O O Si O Si O O Si Si Si O O O Si O O O Si O Si O O O Si O O O O O O O O Si Si Si Si O Si O O O O Si O O Si O Si O Si O O O Si Si Hf O O Hf Hf O O O O Hf O O O O O Hf O Hf O O O O Hf O O Hf O Hf O Hf O O O O O O Hf O O O O Hf Hf Hf O Hf O O Hf O O O Hf O Hf O O O Hf Hf O O Hf O Hf O O O Hf O Hf O O O O O Y Ag Y O Y O O O O Y Ag Y O Y Ag Ag Ag Ag O O", "tags": "001010101101101100101000000111100101010101101000101000101111001110101011212122221212212111121121211212122211222212112122112122122122112111121211111111111111111111111111", "positions_angstrom": [[5.346, 7.885, 5.527], [6.791, 5.822, 5.928], [8.352, 10.063, 10.296], [0.037, 2.566, 6.743], [7.635, 8.423, 12.069], [3.437, 4.273, 8.162], [3.191, 6.95, 14.453], [1.665, 0.792, 5.775], [4.068, 9.199, 11.39], [6.808, 1.636, 10.179], [1.586, 2.216, 6.537], [7.433, 4.786, 10.108], [1.107, 0.582, 10.386], [2.336, 8.826, 7.273], [8.07, 0.922, 9.441], [1.415, 3.296, 13.986], [7.77, 0.373, 6.376], [4.191, 5.452, 5.904], [3.544, 9.573, 14.979], [1.474, 7.513, 7.75], [5.351, 2.602, 12.021], [8.383, 5.905, 6.197], [7.542, 0.557, 7.971], [5.347, 9.317, 7.724], [9.937, 8.491, 5.987], [5.214, 8.133, 8.838], [2.143, 9.734, 5.912], [0.654, 6.371, 11.669], [4.645, 8.507, 12.743], [4.176, 8.285, 10.038], [0.404, 2.034, 10.327], [5.153, 6.782, 7.923], [8.458, 3.424, 8.062], [-0.118, 2.488, 11.837], [2.932, 2.97, 8.977], [4.827, 0.116, 11.087], [5.375, 6.476, 6.326], [5.562, 7.922, 15.129], [8.534, 5.994, 7.822], [2.497, 9.275, 11.637], [9.028, 3.075, 6.564], [7.256, 1.571, 13.612], [10.017, 5.1, 9.606], [8.937, 9.77, 6.077], [9.294, 7.571, 10.13], [9.098, 7.178, 5.45], [3.725, 9.862, 5.471], [1.899, 6.135, 6.97], [9.47, 1.764, 9.584], [8.52, 4.809, 8.933], [4.215, 8.215, 14.305], [2.922, 4.879, 6.731], [5.168, 9.394, 6.095], [10.449, 7.977, 7.442], [4.024, 0.628, 15.387], [0.84, 8.941, 5.208], [6.701, 8.103, 9.562], [1.57, 3.125, 9.917], [10.438, 9.64, 12.326], [0.654, 2.091, 13.256], [6.382, 10.398, 5.662], [2.355, 1.893, 7.924], [1.28, 10.285, 11.813], [4.195, 2.328, 9.735], [5.815, 2.331, 13.572], [8.192, 1.866, 5.868], [5.266, 1.649, 10.729], [2.261, 3.598, 5.939], [1.352, 7.129, 9.314], [8.988, 4.465, 5.713], [0.077, 6.54, 10.184], [7.986, 8.446, 10.492], [3.145, 2.661, 23.871], [-0.042, 0.704, 16.905], [1.856, 4.414, 24.241], [7.515, 7.802, 15.188], [0.479, 4.413, 22.771], [-0.643, 9.663, 22.474], [7.137, 6.156, 22.28], [7.132, 9.658, 22.28], [10.037, 1.522, 14.286], [3.142, 9.661, 23.871], [5.537, 6.202, 18.742], [4.61, 6.162, 22.473], [4.296, 7.911, 24.292], [6.274, 4.374, 20.566], [1.883, 9.661, 22.288], [4.646, 4.261, 18.673], [3.24, 7.874, 17.35], [-0.554, 4.32, 18.168], [6.078, 2.678, 18.486], [7.101, 7.91, 24.232], [5.908, 0.912, 20.502], [9.075, 3.019, 16.76], [0.479, 7.914, 22.773], [8.197, 0.177, 18.199], [1.851, 0.911, 24.242], [1.852, 9.483, 20.208], [3.203, 4.673, 20.057], [3.147, 6.161, 23.869], [8.572, 0.754, 20.572], [5.73, 4.413, 22.766], [5.84, 9.55, 18.614], [9.542, 7.914, 24.296], [4.298, 4.412, 24.293], [1.853, 7.914, 24.244], [1.754, 0.964, 12.852], [0.679, 4.421, 20.651], [8.39, 9.661, 23.864], [1.887, 6.165, 22.287], [-0.64, 2.663, 22.475], [4.606, 9.663, 22.476], [3.266, 10.125, 18.885], [8.392, 2.662, 23.864], [4.904, 0.894, 18.539], [-0.572, 1.015, 18.942], [4.293, 0.912, 24.295], [1.971, 2.871, 20.151], [7.1, 0.914, 24.228], [9.54, 0.912, 24.292], [1.802, 6.169, 20.218], [7.902, 6.153, 14.168], [7.103, 4.414, 24.241], [5.9, 7.963, 20.65], [5.723, 0.913, 22.763], [7.134, 2.67, 22.28], [7.328, 9.713, 20.055], [-0.638, 6.164, 22.48], [9.544, 4.411, 24.294], [0.995, 0.973, 20.555], [0.477, 0.913, 22.771], [8.392, 6.16, 23.866], [3.618, 2.362, 19.15], [9.006, 2.9, 19.381], [5.726, 7.913, 22.762], [3.123, 7.772, 20.151], [4.558, 8.026, 18.779], [0.515, 4.672, 16.453], [0.658, 7.856, 20.698], [1.885, 2.659, 22.289], [7.114, 6.319, 20.088], [4.607, 2.663, 22.475], [7.262, 2.525, 20.173], [7.983, 7.56, 16.982], [0.813, 6.068, 18.516], [8.344, 8.03, 19.944], [0.859, 2.714, 18.486], [2.635, 1.152, 16.022], [0.903, 2.58, 16.054], [1.93, 5.158, 12.957], [8.524, 10.337, 12.833], [8.59, 5.617, 18.909], [1.738, 9.645, 16.821], [0.587, 7.944, 16.418], [8.236, 9.618, 14.826], [0.474, 9.596, 18.787], [5.913, 3.725, 14.351], [8.433, 0.978, 16.046], [8.155, 3.514, 11.901], [2.039, 6.24, 16.397], [3.608, 4.717, 17.161], [9.72, 7.686, 18.19], [9.598, 6.156, 13.017], [6.961, 6.001, 11.944], [4.525, 5.246, 14.286], [8.113, 4.278, 15.298], [5.143, 0.689, 16.561], [4.615, 1.348, 14.094]]}, "run_times": ["melt and quench of 2 cells with the learned potential PET-MAD, 64 runs (168 atoms): 2,908 to 5,626 s each on 4 vCPUs (AMD EPYC, Intel Xeon).", "r²SCAN relaxation, 120 runs (168 atoms): 112 to 866 s each on 16 vCPUs (AMD EPYC, Intel Xeon).", "HSE06 single point, 4 runs (168 atoms): 666 to 1,757 s each on 16 vCPUs (AMD EPYC, Intel Xeon)."]}